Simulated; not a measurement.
{"formula": "K2CoSi3O8", "space_group": "P1", "property": "relaxed structure and formation energy", "method": {"name": "r²SCAN+U (U = 2.3 eV on Co)", "program": "dft", "known_error": "On oxides and halides with a U in our tests, it missed measured formation enthalpies by 0.03 eV per atom and volumes by 1% on average. Its competing phases and elements may have used any of our builds. Put on one zero, their energies agreed within 0.13 meV per atom in nine of ten, but about one magnetic run in fifty ended in another state."}, "notes": ["A learned potential took the relaxation's first steps, and DFT finished it. No distortion of lower symmetry was looked for, except any that an order of spins or orbitals brings, so the crystal may be unstable against one.", "The hull is built from a list of measured and predicted phases of these elements, in the same method. Most of those were relaxed by a learned potential and then loosely by DFT, which in a few left the potential's cell as it was.", "The energies of the metals with a U, and of O₂, F₂ and Cl₂, each have a shift that is fitted to measured formation enthalpies.", "A label such as K1 counts that element's sites, in the structure's order.", "The formation energy is relative to bcc K, Co's fitted energy, diamond Si and O₂'s fitted energy.", "Our list of phases has no other structure of this formula, so none was compared.", "In our tests on oxides, the gap in r²SCAN with a U missed measured ones by 0.5 eV on average, and was about as often too wide as too narrow.", "r²SCAN+U can choose the wrong magnetic order, or give one to a crystal that really has none."], "caution": "Some of these results are doubtful; see the notes after them.", "structure": {"cell": {"a": 5.155, "b": 6.748, "c": 6.775, "alpha": 85.47, "beta": 68.78, "gamma": 67.56}, "sites": [["K", "1a", 0, 0, 0], ["K", "1a", 0.4545, 0.5968, 0.3903], ["Co", "1a", 0.1616, 0.1803, 0.4252], ["Si", "1a", 0.3355, 0.3929, 0.9527], ["Si", "1a", 0.6629, 0.0104, 0.6046], ["Si", "1a", 0.8017, 0.5908, 0.8022], ["O", "1a", 0.3784, 0.2592, 0.1483], ["O", "1a", 0.404, 0.964, 0.5645], ["O", "1a", 0.4626, 0.5879, 0.9301], ["O", "1a", 0.5246, 0.2495, 0.7292], ["O", "1a", 0.7638, 0.8422, 0.7814], ["O", "1a", 0.9437, 0.005, 0.3981], ["O", "1a", 0.967, 0.4646, 0.5771], ["O", "1a", 0.9807, 0.5035, 0.9713]], "relaxed_in": "r²SCAN+U (U = 2.3 eV on Co)", "before_relaxation": {"source": "a guess, made by putting other elements into another crystal's structure, and relaxing or resizing it with learned potentials", "space_group": "P1", "cell": {"a": 5.144, "b": 6.739, "c": 6.791, "alpha": 85.48, "beta": 68.54, "gamma": 67.67}, "sites": [["K", "1a", 0, 0, 0], ["K", "1a", 0.4577, 0.6036, 0.383], ["Co", "1a", 0.161, 0.1846, 0.4244], ["Si", "1a", 0.339, 0.396, 0.952], ["Si", "1a", 0.6618, 0.016, 0.6032], ["Si", "1a", 0.8076, 0.595, 0.8003], ["O", "1a", 0.3759, 0.2607, 0.1472], ["O", "1a", 0.3967, 0.9724, 0.5674], ["O", "1a", 0.4702, 0.5891, 0.9316], ["O", "1a", 0.5282, 0.255, 0.7269], ["O", "1a", 0.7623, 0.848, 0.7794], ["O", "1a", 0.9465, 0.0068, 0.3963], ["O", "1a", 0.976, 0.4676, 0.5752], ["O", "1a", 0.985, 0.5128, 0.9696]]}}, "values": {"formation_energy_eV_per_atom": -2.69, "energy_above_hull_meV_per_atom": 0, "band_gap_eV": 3.55, "gap_is_direct": false, "least_direct_gap_eV": 3.71, "density_g_per_cm3": 2.86, "volume_Å3_per_atom": 14.47, "magnetic_order": "ferromagnetic", "kind_of_order_is_decided_in_this_method": false, "net_moment_μB_per_formula_unit": 3.0, "dimensions_of_bonding": 3, "is_polar": true, "nearest_neighbours_Å": {"Si–O": 1.58, "Co–O": 1.96, "K–O": 2.61}, "neighbours": {"K1": "10 O (5 at 2.61 to 2.90 and 5 at 3.35 to 3.49 Å) [1 more O at 3.59 Å]", "K2": "8 O at 2.71 to 3.16 Å [1 more O at 3.44 Å]", "Co": "4 O (3 at 1.96 and 1 at 1.97 Å) [CoO₄ tetrahedron, angles 95 to 124°]", "Si1, Si2 and Si3": "4 O at 1.58 to 1.67 Å [SiO₄ tetrahedron, angles 103 to 116°]", "O1, O2 and O7": "1 Si at 1.58 to 1.60 Å, 1 Co at 1.96 Å (Si–O–Co 118 to 145°) and 2 K at 2.71 to 3.13 Å", "O3": "2 Si at 1.65 and 1.66 Å (131° apart) and 2 K at 2.82 and 3.11 Å", "O4": "2 Si at 1.62 and 1.65 Å (147° apart) and 1 K at 3.16 Å", "O5": "2 Si at 1.63 and 1.67 Å (129° apart) and 1 K at 2.71 Å", "O6": "1 Si at 1.60 Å, 1 Co at 1.97 Å (Si–O–Co 116°) and 2 K at 2.61 and 2.98 Å", "O8": "2 Si at 1.65 and 1.66 Å (136° apart) and 3 K (1 at 3.04, 1 at 3.35 and 1 at 3.41 Å)"}, "shortest_distances_of_other_pairs_Å": {"Si–Si": 2.98, "Co–Si": 3.03, "K–Si": 3.52, "K–Co": 3.62}, "lowest_mixture_of_other_formulas": [{"formula": "K2CoSi4O10", "space_group": "P-1", "share_of_atoms": 0.809, "formation_energy_eV_per_atom": -2.773, "structure_is_by_analogy": true}, {"formula": "K2CoSiO4", "space_group": "Pca2_1", "share_of_atoms": 0.191, "formation_energy_eV_per_atom": -2.289, "structure_is_from": "the Materials Project"}], "energy_above_that_mixture_meV_per_atom": -9}, "notes_on_the_results": {"notes": ["Another state ties with parallel spins, which are shown by convention.", "The lowest orders that were compared lie within 1 meV per magnetic atom of each other, so in this method the crystal would order only below about 10 K, if at all, unless other pairs of spins couple more strongly.", "Through its 4 O, Co shares corners with 4 Si. Through their 4 O, Si1 and Si3 each share corners with 1 Co and 3 Si (Si–O–Si 129 to 147°). Through its 4 O, Si2 shares corners with 2 Co and 2 Si (Si–O–Si 129 to 147°). That count leaves out K.", "The relaxed crystal is itself among the listed phases, one built by analogy with a form of K₂ZnSi₃O₈.", "The magnetic order is undecided, since the lowest states are too close to rank with confidence.", "The gap depends on the order: in r²SCAN+U and on the same k-points, another state, with opposed spins and no net moment, has a gap that is 0.08 eV wider.", "Occupations of the d shells' natural orbitals, out of 1 for each spin, with U = 2.3 eV on Co: Co, majority 1.00 × 2, 0.99 × 3 and minority 1.00, 0.99, 0.11, 0.09, 0.07.", "The electrons with a U may settle in several states, and this is the lowest that a search found in this cell.", "The band gap runs from the top of the valence bands at the zone-boundary point k = (0, 0.5, 0) in the minority spin to the bottom of the conduction bands at Γ in the other. The least direct gap within one spin lies at Γ. Here k is in the reciprocal axes of the conventional cell."]}, "run_times": {"relaxation_and_ground_state": ["The learned potential PET-OMat, first guess at the structure, which DFT may not use (14 atoms): 10 s on 4 vCPUs (Intel Xeon).", "r²SCAN+U single point, 13 runs (spin-polarised): from 6 s (14 atoms, 60 k-points) to 73 s (28 atoms, 120 k-points) on 16 vCPUs, summing to 4.4 min.", "r²SCAN+U single point, 7 runs (14 atoms, light settings): from 8 s (36 k-points) to 26 s (36 k-points, spin-polarised) on 4 vCPUs (AMD EPYC), summing to 1.7 min.", "r²SCAN+U search for the lowest filling of the orbitals, 2 runs (14 atoms, 18 k-points, spin-polarised, light settings): 21 to 26 s each on 4 vCPUs.", "r²SCAN+U relaxation (14 atoms, 60 k-points, spin-polarised, 6 steps): 26 s on 16 vCPUs (Intel Xeon).", "r²SCAN+U single point with band energies, 2 runs (14 atoms, 240 k-points, spin-polarised): 18 s (bands at 14 k-points) and 69 s (bands at 149 k-points) on 16 vCPUs.", "Together these used 1.9 vCPU-hours."]}}